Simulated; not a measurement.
{"formula": "PbCd(CO3)2", "space_group": "R-3", "property": "electric field gradients and quadrupole couplings", "method": {"name": "r²SCAN", "program": "dft", "known_error": "In our tests on 74 crystals, 83 quadrupole couplings of various elements lay typically 10% from the measured ones, and within 25% four times in five, though small ones can be far off."}, "notes": ["The gradients are for atoms at rest. Vzz is the tensor's principal value of largest size. A coupling is the size of eQVzz/h, for the isotope's tabulated quadrupole moment Q (Stone, IAEA, INDC(NDS)-0833, 2021).", "Spin–orbit coupling is left out, which can move the gradients at and beside Pb. In our tests it moved some heavy elements' by next to nothing, and Bi's in Bi₂Se₃ by over half.", "We haven't compared a gradient at Pb with measurement, so the known error doesn't cover it.", "The remaining notes are on the crystal's structure and ground state.", "The gap in r²SCAN is typically 20 to 30% too narrow, by our tests.", "With spin–orbit coupling a gap in r²SCAN is usually too narrow, so it needn't be nearer the real one than the gap without."], "caution": "Some of these results are doubtful; see the notes after them.", "values": {"sites": {"Pb": {"Vzz_1e21_V_per_m2": -6.54, "asymmetry": 0.0}, "Cd": {"Vzz_1e21_V_per_m2": -0.94, "asymmetry": 0.0}, "C": {"Vzz_1e21_V_per_m2": 2.9, "asymmetry": 0.0}, "O": {"Vzz_1e21_V_per_m2": 12.0, "asymmetry": 0.99, "isotope": "17O", "quadrupole_coupling_size_MHz": 7.41, "highest_NQR_line_MHz": 1.96}}}, "structure": {"cell": {"a": 5.103, "c": 17.366}, "sites": [["Pb", "3a", 0, 0, 0], ["Cd", "3b", 0, 0, 0.5], ["C", "6c", 0, 0, 0.2436], ["O", "18f", 0.031, 0.2663, 0.2447]], "relaxed_in": "r²SCAN", "starting_structure": "a calculated one, made by putting other elements into a structure from the Materials Project or the Crystallography Open Database and relaxing it with the learned potential PET-OMat"}, "ground_state": {"method": "r²SCAN", "program": "dft", "energy_above_hull_meV_per_atom": 17, "magnetic_order": "none"}, "notes_on_the_results": {"notes": ["By Löwdin's projections, O's p orbital along the axis of Vzz holds 1.45 electrons, and the two across it 1.74 each on average. These counts move charge from anions to cations, so they compare only between sites with like neighbours, and to about 0.03 electron. In our tests such counts followed large changes of a gradient, but not always those of about 10%.", "Where the asymmetry is near 1, Vzz's sign and axis say little."]}, "run_times": {"this_property": ["r²SCAN single point with electric field gradients (10 atoms, 320 k-points): 14 s on 4 vCPUs (Intel Xeon).", "r²SCAN single point (10 atoms, 320 k-points): 7 s on 4 vCPUs (AMD EPYC).", "Together these used 84 vCPU-seconds."]}}